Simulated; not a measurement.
{"formula": "CrSiSe3", "space_group": "R-3", "property": "band gap", "method": {"name": "HSE06, without phonons or spin–orbit coupling", "program": "dft", "known_error": "In our tests on 44 magnetic insulators of 3d metals, HSE06 missed the measured gap, mostly an edge of absorption, by 0.7 eV on average, and was usually too wide."}, "notes": ["HSE06's band edges were sought on its k-mesh, at points where the ground state's bands lie at or near their edges, and where its own levels pointed to a narrower gap. So a place that symmetry doesn't fix is usually taken from those bands, and is only rough.", "HSE06 can open a false gap in a magnetic chalcogenide, pnictide or intermetallic compound of V, Cr, Fe, Co or Ni that is really a metal, or make a real gap far too wide: in one of our tests three times the measured one.", "Coordinates of k are in the reciprocal axes of the conventional cell.", "The remaining notes are on the crystal's structure and ground state.", "r²SCAN+rVV10 can choose the wrong magnetic order, or give one to a crystal that really has none."], "structure": {"cell": {"a": 6.215, "c": 19.743}, "sites": [["Cr", "6c", 0, 0, 0.1663], ["Si", "6c", 0, 0, 0.4434], ["Se", "18f", 0.0014, 0.3588, 0.4171]], "relaxed_in": "r²SCAN+rVV10", "starting_structure": "a calculated one, made by putting other elements into a structure from the Materials Project or the Crystallography Open Database and relaxing it with the learned potential PET-OMat"}, "values": {"band_gap_eV": 2.06, "gap_type": "indirect", "valence_top_at": "Γ", "conduction_bottom_at": "near k = (0.18, 0.2, 1.28)", "least_direct_gap_eV": 2.37, "least_direct_gap_at": "near k = (0.18, 0.2, 1.28)"}, "ground_state": {"method": "r²SCAN+rVV10", "program": "dft", "energy_above_hull_meV_per_atom": 0, "band_gap_eV": 1.55, "magnetic_order": "antiferromagnetic"}, "run_times": {"this_property": ["HSE06 single point with band energies (10 atoms, 50 k-points, bands at 4 k-points, spin-polarised): 75 s on 16 vCPUs (AMD EPYC)."]}}